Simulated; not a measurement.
{"formula": "Zn4BeS5", "space_group": "I-4m2", "property": "point defect", "of": {"defect": "Be vacancy"}, "method": {"name": "r²SCAN supercell at one k-point, searched from several starting structures in PBEsol, corrected for its size, and set against HSE06's band edges", "program": "VASP 6.6.1, with our DFT code for the band edges and the permittivity, and pydefect 0.10.1 for the correction", "known_error": "This sort of defect wasn't checked systematically, but donors' levels deeper than 0.1 eV were 0.4 eV from measured ones on average, and anion vacancies' 0.6 eV, and localised holes were up to 0.8 eV too deep; formation energies were 0.5 eV off for Schottky and Frenkel pairs, nearly all in halides, and a like calculation of neutral oxygen vacancies was 0.8 eV off."}, "notes": ["Charges from +4 to −2 were calculated, in a supercell of 90 atoms whose images lie 11.2 Å apart. There, at one mean-value k-point, away from Γ, VASP relaxed 30 defect structures with PBEsol, and then, with r²SCAN, the best at each charge that the defect held. A relaxation stops, often at its first step in the second functional, once it is predicted to gain under 4 meV more in the first or 8 meV in the second, and that gain is counted. One that runs out of steps may have up to 50 meV left. The size correction (after Kumagai and Oba) uses a static permittivity of 8.2 to 8.5 by axis.", "At a charge of 0 or above, the vacancy's holes can bond the anions around it in many ways. So further starting structures brought those anions together, or moved one towards the empty site. The most promising new structures, if any, were also relaxed in r²SCAN, and count where it finds them clearly lower. A still lower one isn't ruled out.", "The remaining notes are on the crystal's structure and ground state.", "The gap in r²SCAN is typically 20 to 30% too narrow, by our tests."], "caution": "Some of these results are doubtful; see the notes after them.", "structure": {"cell": {"a": 3.726, "c": 26.625}, "sites": [["Zn", "4e", 0, 0, 0.1981], ["Zn", "4e", 0, 0, 0.4057], ["Be", "2a", 0, 0, 0], ["S", "2c", 0, 0.5, 0.25], ["S", "4f", 0, 0.5, 0.042], ["S", "4f", 0, 0.5, 0.6462]], "relaxed_in": "r²SCAN", "starting_structure": "a calculated one, made by putting other elements into a structure from the Materials Project or the Crystallography Open Database and relaxing it with the learned potential PET-OMat"}, "values": {"host_band_gap_eV": 3.75, "stable_charges": [2, -1, -2], "transition_levels": [{"charges": "+2/-1", "above_valence_band_eV": null, "below_conduction_band_eV": null}, {"charges": "-1/-2", "above_valence_band_eV": 1.21, "below_conduction_band_eV": 2.54, "kind": "hole localised at the defect"}], "formation_energy_with_fermi_level_at_valence_band_top_eV": {"+4": 2.24, "+2": 1.49, "0": 2.62, "-1": 2.88, "-2": 4.08}, "formation_energy_with_fermi_level_in_mid_gap_eV": 0.33, "growth_for_these_energies": {"favours_the_defect": "most", "chemical_potentials_from_elements_at_0_K_eV": {"Be": -2.44}, "in_equilibrium_with": ["the phases into which the crystal would decompose, in its place", "elemental S", "solid BeS from the Materials Project"]}, "opposite_growth": {"chemical_potentials_from_elements_at_0_K_eV": {"Be": -0.48}, "in_equilibrium_with": ["the phases into which the crystal would decompose, in its place", "elemental Zn", "solid BeS from the Materials Project", "solid ZnS from the Materials Project"], "adds_to_formation_energy_eV": 1.96}, "unpaired_electrons": {"+2": 0, "-1": 1, "-2": 0}}, "ground_state": {"method": "r²SCAN", "program": "our DFT code", "energy_above_hull_meV_per_atom": 22, "magnetic_order": "none"}, "notes_on_the_results": {"notes": ["Aligned by the mean electrostatic potential, HSE06's valence-band top lies 0.47 eV below r²SCAN's, and its conduction-band bottom 0.18 eV above r²SCAN's, whose gap is 3.11 eV with the supercell's settings. Unless it is said below, a deep level stays put while those edges move, so its depth changes by that edge's shift.", "The level (+2/−1) isn't settled, since if the localised hole comes out too deep, it comes out too near the valence band. The crossing (+2/−2) doesn't depend on that, and lies 0.65 eV above the valence-band top. At the level (−1/−2) the hole is localised on a single S (one with 1 Be and 2 Zn neighbours). Its energy is taken from the orbital that it empties, in the distorted cell with that orbital filled, since r²SCAN would spread it out, and moves with the valence-band top from r²SCAN to HSE06. In our tests holes that spread this far over their neighbours came out 0.2 to 0.3 eV too deep in a cell of the usual size.", "At a charge of −2, its 4 nearest S (at first 2.17 Å away) move about 0.1 Å outwards. At a charge of +2, one S atom nearby moves 2.6 Å, into the empty site, and then has 3 S at 2.13 to 2.45 Å. At a charge of −1 the defect has the localised hole. 54% of its orbital is on one S. The S's bond to Be, of 2.04 Å, lengthens by 0.07 Å, and its 2 bonds to Zn, of 2.25 Å, lengthen by 0.07 Å. The S moves 0.19 Å relative to those neighbours.", "At a charge of 0 it or the atoms near it can rearrange, but the best such structure that was found misses being stable by 0.21 eV where it comes nearest: its 4 nearest S (at first 2.17 Å away) move by up to 0.2 Å outwards and 0.4 Å inwards, and two S have formed a bond of 2.14 Å.", "These energies put the crystal 22 meV per atom above its competing phases of other formulas, which is within the functional's error, so it is taken as level with them, which narrows the chemical potentials' range or fixes them.", "The following capture's numbers are only for information, and aren't settled, since the carrier is loosely trapped, and in GaN such a one's emission came out 0.8 eV too low. At a charge of −1 the defect can capture an electron from the conduction-band bottom, which frees 2.55 eV. The atoms then move, by 2.3 amu^½ Å in mass-weighted distance, and give 0.37 eV to phonons, so the emission peaks at 2.18 eV. Of that relaxation, 0.12 eV is the correction for the cell's size, mostly for the ions' polarisation beyond it. The motion and its forces are only those within the cell. By the forces that set off that motion, the phonons' mean energy is 42 meV, and so the Huang–Rhys factor is 8.8. That makes the band 0.29 eV wide at half its height in the cold, and 0.36 eV at 300 K. The two states' parabolas cross 3.2 eV up, which is the classical barrier to capture without light. Any error in HSE06's gap passes into these energies.", "These numbers aren't settled, and are only for information. With the Fermi level at the valence-band top, the formation energy came out at 1.49 eV at a charge of +3 and 2.67 eV at +1. Counted from the valence-band top, the runs put the level (+2/−1) at 0.46 eV.", "With the Fermi level less than 1.71 eV below the conduction-band bottom its energy is below zero, so it would form until it had pushed the Fermi level back.", "The size correction reaches 2.5 eV, so the energy at a charge of +4 is less sure. At a charge of +2 it has in effect become S on Be's site beside a vacancy of S. No barrier to that change was calculated, so a plain vacancy may persist, with other levels. Only the nearest neighbours are listed, so longer bonds may be left out. HSE06 often makes so wide a gap too narrow, by a few tenths of an eV or, in the widest, by over 2 eV, so levels may lie further from one edge or both than is given, and one just inside the true gap may be missed. The edges' error also passes into the formation energies of charged states, and of those with a shallow or localised carrier."]}, "run_times": {"this_property": ["Our DFT code, r²SCAN single point (10 atoms, 49 k-points): 4 s on 4 vCPUs (Intel Xeon 6975P-C).", "Our DFT code, HSE06 single point with band energies (10 atoms, 25 k-points, bands at 3 k-points): 27 s on 16 vCPUs (AMD EPYC).", "Our DFT code, r²SCAN single point with band energies (10 atoms, 144 k-points, bands at 4 k-points): 11 s on 4 vCPUs (AMD EPYC).", "Our DFT code, r²SCAN DFPT Γ-point phonons, permittivity and Born charges with their ground state (10 atoms, 49 k-points, further k-points of its own for the field's response): 24 s on 16 vCPUs (AMD EPYC).", "pydefect, finite-size charge corrections, 36 runs: 2 to 11 s each on 4 vCPUs (AMD EPYC), summing to 2.0 min.", "Its runs, timed or not, include those on the perfect crystal, and any on an element, but not those behind its hull of competing phases."]}}